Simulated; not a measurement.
{"formula": "C7H12Ag3N3O6S", "space_group": "P-1", "property": "effective masses", "method": {"name": "r²SCAN+rVV10 without spin–orbit coupling or phonons, as the bare bands' conductivity masses, averaged over each edge's carriers at 300 K", "program": "The DFT code and BoltzTraP2 26.3.1"}, "notes": ["A carrier's mass is the harmonic mean over directions.", "The distance to the next band is the least at one k-point, among the states within 0.1 eV of the edge.", "Values are capped at 50 mₑ. A heavier mass is only rough, and the interpolation's noise can make it far too light.", "Coordinates of k are in the reciprocal axes of the conventional cell.", "The remaining notes are on the crystal's structure and ground state.", "r²SCAN+rVV10 puts Cu's and Ag's filled d levels too high, so such a compound's gap is typically 0.6 to 1.1 eV too narrow, and can close."], "caution": "Some of these results are doubtful; see the notes after them.", "structure": {"cell": {"a": 5.904, "b": 8.199, "c": 13.421, "alpha": 92.1, "beta": 78.48, "gamma": 80.66}, "sites": [["Ag", "1a", 0, 0, 0], ["Ag", "1f", 0.5, 0, 0.5], ["Ag", "2i", 0.0431, 0.3261, 0.9668], ["Ag", "2i", 0.1277, 0.9034, 0.4002], ["C", "2i", 0.1367, 0.8647, 0.7123], ["C", "2i", 0.2156, 0.7165, 0.7566], ["C", "2i", 0.2229, 0.0075, 0.7404], ["C", "2i", 0.3631, 0.1547, 0.0908], ["C", "2i", 0.3692, 0.7134, 0.8225], ["C", "2i", 0.3804, 0.0022, 0.8041], ["C", "2i", 0.4572, 0.8544, 0.8463], ["O", "2i", 0.0007, 0.8653, 0.6469], ["O", "2i", 0.1159, 0.4527, 0.2646], ["O", "2i", 0.2482, 0.4964, 0.6095], ["O", "2i", 0.2448, 0.4023, 0.7791], ["O", "2i", 0.2587, 0.0322, 0.0883], ["O", "2i", 0.3241, 0.2857, 0.0441], ["N", "2i", 0.2522, 0.6682, 0.1024], ["N", "2i", 0.2498, 0.6552, 0.4212], ["N", "2i", 0.3654, 0.2322, 0.448], ["H", "2i", 0.1637, 0.1247, 0.7103], ["H", "2i", 0.1883, 0.5795, 0.3743], ["H", "2i", 0.2397, 0.7811, 0.1392], ["H", "2i", 0.2505, 0.2234, 0.4009], ["H", "2i", 0.2465, 0.5796, 0.1538], ["H", "2i", 0.2836, 0.3156, 0.5079], ["H", "2i", 0.2002, 0.6259, 0.4948], ["H", "2i", 0.4087, 0.649, 0.0514], ["H", "2i", 0.4274, 0.5974, 0.8528], ["H", "2i", 0.4995, 0.2827, 0.4083], ["H", "2i", 0.4285, 0.6242, 0.4026], ["H", "2i", 0.4453, 0.114, 0.8212], ["S", "2i", 0.1398, 0.5275, 0.7195]], "relaxed_in": "r²SCAN+rVV10", "starting_structure": "a measured one from the Crystallography Open Database"}, "values": {"electron_mass_mₑ": 6.0, "electron_masses_by_direction_mₑ": {"at 7° from [01−1]": 4.0, "at 22° from a": 6.1, "at 29° from [1−1−1]": 12}, "electron_density_of_states_mass_mₑ": 5.9, "effective_density_of_conduction_states_at_300_K_per_cm3": 3.6e+20, "conduction_bottom_at": "zone-boundary point k = (0.5, 0, 0)", "distance_to_the_next_conduction_band_eV": 0.03, "hole_mass_mₑ": 2.9, "hole_masses_by_direction_mₑ": {"along b": 1.1, "at 9° from a": 7.9, "normal to the ab plane": "over 50"}, "hole_density_of_states_mass_mₑ": 3.7, "effective_density_of_valence_states_at_300_K_per_cm3": 1.8e+20, "valence_top_at": "zone-boundary point k = (0, 0.5, 0)", "distance_to_the_next_valence_band_eV": 0.22}, "ground_state": {"method": "r²SCAN+rVV10", "program": "dft", "energy_above_hull_meV_per_atom": 186, "magnetic_order": "none"}, "notes_on_the_results": {"notes": ["Holes, whose edge lies at the zone-boundary point k = (0, 0.5, 0): 1.11 mₑ along b, 7.88 at 9° from a and 160 normal to the ab plane, with a harmonic mean of 2.89. Their density-of-states mass, with all bands and valleys, is 3.70 mₑ. At the edge's own wavevector, the next band lies 0.30 eV lower. Among the states within 0.1 eV of the edge, that vertical distance falls to about 0.22 eV.", "The remaining notes are on the crystal's structure and ground state.", "The crystal's relaxation moved far from the starting structure."], "on_the_method": {"known_error": "We have no test on bands as narrow as its electrons', whose masses depend strongly on the functional, and whose real carriers often hop as small polarons, while in our tests the holes' masses of nine semiconductors were 13% off HSE06's."}}, "run_times": {"this_property": ["r²SCAN+rVV10 single point with band energies, 5 runs (64 atoms, 16 k-points): from 23 s (bands at 53 k-points) to 2.0 min (bands at 320 k-points) on 16 vCPUs (AMD EPYC), summing to 5.6 min.", "BoltzTraP2, band interpolation and Boltzmann transport (64 atoms, 8 bands, 578 irreducible k-points): 9 s on 4 vCPUs (Intel Xeon).", "Together these used 90 vCPU-minutes."]}}